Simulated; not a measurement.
{"formula": "In3Se2", "space_group": "Fdd2", "property": "surface energy and work function", "of": {"face": "(0 1 0)", "termination": "half a plane of In, with Se at 0.76 Å beneath it as cut"}, "method": {"name": "r²SCAN+rVV10 on a slab", "program": "dft", "known_error": "In our r²SCAN tests, work functions were 0.2 eV too low on average and up to 0.7 (37 faces of 16 crystals), and five elements' mean surface energies within 21% of measurement; compounds' are untested."}, "notes": ["The surface stress is rough: in our test on one face of a metal, it went from 0.8 to 1.9 N/m with the mesh and the thickness.", "The cut leaves half of one plane on each side, and a face that ends in a whole plane can have very different values.", "The cut breaks 15.4 In–Se (2.90 to 3.09 Å) and 2.6 In–In (3.08 Å) bonds per nm², besides 2.6 In–In (3.56 Å) contacts, for the two new faces together.", "The slab is bare and stoichiometric. A learned potential (PET-OMat) chose its cut and starting positions, from which r²SCAN+rVV10 relaxed it, with its middle held. A reconstruction may have been missed, and no other thickness was tried."], "caution": "Some of these results are doubtful; see the notes after them.", "structure": {"cell": {"a": 12.153, "b": 13.125, "c": 6.391}, "sites": [["In", "8a", 0, 0, 0], ["In", "16b", 0.0522, 0.1451, 0.4595], ["Se", "16b", 0.1034, 0.1922, 0.8751]], "relaxed_in": "r²SCAN+rVV10", "starting_structure": "a calculated one from the Alexandria database", "slab": {"atoms": 40, "thickness_A": 13.1, "surface_cell": {"a": 6.39, "b": 12.15, "gamma": 90.0}}}, "values": {"surface_energy_J_per_m2": 0.41, "work_function_eV": 4.56, "tensile_surface_stress_averaged_over_directions_N_per_m": 0.2, "outer_atoms_move_out_from_slab_middle_A": {"In": -0.86}}, "ground_state": {"method": "r²SCAN+rVV10", "program": "dft", "energy_above_hull_meV_per_atom": 99, "magnetic_order": "none"}, "notes_on_the_results": {"notes": ["Relaxing forms new In–Se bonds of 2.86 Å in place of severed ones.", "It moves Se atoms by up to 2.7 Å, so the values are of a face that has rearranged, and may no longer end as it was cut.", "Another cut of this face gives 0.38 J/m².", "The remaining notes are on the crystal's structure and ground state.", "Another structure of this formula, one from Alexandria in space group R-3m, lies 57 meV per atom below the crystal."]}, "run_times": {"this_property": ["The learned potential PET-OMat, first guess at the structure, which DFT may not use (10 atoms): 12 s on 4 vCPUs (AMD EPYC).", "The learned potential PET-OMat, screening and relaxations of candidate slabs, 3 runs (at most 112 atoms): from 74 s (1 face) to 6.3 min (13 faces) on 16 vCPUs, summing to 9.2 min.", "r²SCAN+rVV10 relaxation in a fixed cell, 6 runs (cell with vacuum): from 64 s (40 atoms, 18 k-points, 7 steps) to 3.5 min (60 atoms, 15 k-points, 10 steps) on 16 vCPUs, summing to 13 min.", "r²SCAN+rVV10 single point, 11 runs: from 30 s (10 atoms, 832 k-points) to 4.0 min (60 atoms, 32 k-points, cell with vacuum) on 16 vCPUs, summing to 21 min.", "Together these used 12 vCPU-hours.", "These runs were for 6 cuts of its faces together."]}}